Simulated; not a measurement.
{"formula": "CaAg2V4O12", "space_group": "P4/nbm", "property": "infrared spectrum", "method": {"name": "r²SCAN, from the harmonic vibrations at Γ and the Born charges", "program": "dft", "known_error": "In our tests of r²SCAN on 200 measured infrared and Raman lines of 41 crystals, half of the frequencies were within 1.6% and nine in ten within 7%, soft ones worst, but no intensity was compared with a measurement."}, "notes": ["By symmetry, the optical modes are 6A1g + 5B1g + 7B2g + 13Eg, seen in Raman spectra alone; 9A2u + 15Eu, seen in infrared spectra alone; and 6A1u + 7A2g + 8B1u + 7B2u, seen in neither.", "Only a few kinds of bond are examined in naming a mode's motion, so it may also stretch others.", "The lines are at their harmonic, transverse frequencies. Stability away from Γ wasn't calculated. Intensities are areas, averaged over directions and for a mole of the formula as it's written. A relative one has the largest as 100, and is null where symmetry forbids the line. Brackets give the direction of the field that is absorbed. Only the main shares of the kinetic energy are given.", "The remaining notes are on the crystal's structure and ground state.", "r²SCAN puts Cu's and Ag's filled d levels too high, so such a compound's gap is typically 0.8 to 1.5 eV too narrow, and can close."], "structure": {"origin_choice": 2, "cell": {"a": 10.337, "c": 4.972}, "sites": [["Ag", "4e", 0, 0, 0], ["Ca", "2a", 0.25, 0.25, 0], ["V", "8l", 0.5267, 0.25, 0.5], ["O", "8m", 0.1299, 0.8701, 0.353], ["O", "16n", 0.0606, 0.1815, 0.2596]], "relaxed_in": "r²SCAN", "starting_structure": "a calculated one from the Materials Project"}, "values": {"infrared_active_lines": 24, "strongest_line_cm-1": 763, "its_intensity_km_per_mol": 9183, "total_intensity_km_per_mol": 16572, "highest_polar_longitudinal_frequency_cm-1": 963, "lines": [{"frequency_cm-1": 41, "symmetry": "A2g", "relative_intensity": null, "raman_active": false, "kinetic_energy": "O 65%, V 28%"}, {"frequency_cm-1": 54, "symmetry": "A2u (∥ c)", "relative_intensity": 0, "raman_active": false, "kinetic_energy": "Ag 90%"}, {"frequency_cm-1": 63, "symmetry": "Eu (⊥ c)", "relative_intensity": 0, "raman_active": false, "kinetic_energy": "Ag 85%"}, {"frequency_cm-1": 68, "symmetry": "B2u", "relative_intensity": null, "raman_active": false, "kinetic_energy": "Ag 76%"}, {"frequency_cm-1": 69, "symmetry": "B1u", "relative_intensity": null, "raman_active": false, "kinetic_energy": "Ag 100%"}, {"frequency_cm-1": 79, "symmetry": "Eu (⊥ c)", "relative_intensity": 0, "raman_active": false, "kinetic_energy": "Ag 62%, O 21%"}, {"frequency_cm-1": 85, "symmetry": "Eg", "relative_intensity": null, "raman_active": true, "kinetic_energy": "V 49%, O 41%", "motion": "shifts V₄O₁₂ groups"}, {"frequency_cm-1": 98, "symmetry": "A2u (∥ c)", "relative_intensity": 0, "raman_active": false, "kinetic_energy": "Ag 51%, O 32%"}, {"frequency_cm-1": 100, "symmetry": "B2g", "relative_intensity": null, "raman_active": true, "kinetic_energy": "O 53%, V 47%", "motion": "shifts V₄O₁₂ groups"}, {"frequency_cm-1": 100, "symmetry": "A1u", "relative_intensity": null, "raman_active": false, "kinetic_energy": "Ag 89%"}, {"frequency_cm-1": 101, "symmetry": "B1u", "relative_intensity": null, "raman_active": false, "kinetic_energy": "Ag 98%"}, {"frequency_cm-1": 103, "symmetry": "Eu (⊥ c)", "relative_intensity": 0, "raman_active": false, "kinetic_energy": "Ag 82%"}, {"frequency_cm-1": 104, "symmetry": "A2g", "relative_intensity": null, "raman_active": false, "kinetic_energy": "O 49%, V 45%"}, {"frequency_cm-1": 117, "symmetry": "Eg", "relative_intensity": null, "raman_active": true, "kinetic_energy": "O 60%, V 37%", "motion": "turns V₄O₁₂ groups"}, {"frequency_cm-1": 119, "symmetry": "B2u", "relative_intensity": null, "raman_active": false, "kinetic_energy": "V 51%, O 44%"}, {"frequency_cm-1": 120, "symmetry": "B1g", "relative_intensity": null, "raman_active": true, "kinetic_energy": "V 58%, O 42%", "motion": "bends V₄O₁₂ groups"}, {"frequency_cm-1": 128, "symmetry": "A2u (∥ c)", "relative_intensity": 0, "raman_active": false, "kinetic_energy": "O 68%, V 17%", "motion": "bends V₄O₁₂ groups"}, {"frequency_cm-1": 129, "symmetry": "Eu (⊥ c)", "relative_intensity": 0, "raman_active": false, "kinetic_energy": "O 47%, V 30%, Ag 23%"}, {"frequency_cm-1": 130, "symmetry": "B2g", "relative_intensity": null, "raman_active": true, "kinetic_energy": "O 88%", "motion": "bends V₄O₁₂ groups"}, {"frequency_cm-1": 132, "symmetry": "A1u", "relative_intensity": null, "raman_active": false, "kinetic_energy": "V 54%, O 37%", "motion": "bends V₄O₁₂ groups"}, {"frequency_cm-1": 165, "symmetry": "B1u", "relative_intensity": null, "raman_active": false, "kinetic_energy": "O 69%, V 29%", "motion": "bends V₄O₁₂ groups"}, {"frequency_cm-1": 172, "symmetry": "A2u (∥ c)", "relative_intensity": 0, "raman_active": false, "kinetic_energy": "O 81%, V 17%", "motion": "bends V₄O₁₂ groups"}, {"frequency_cm-1": 174, "symmetry": "A2g", "relative_intensity": null, "raman_active": false, "kinetic_energy": "Ca 83%, O 16%"}, {"frequency_cm-1": 174, "symmetry": "Eg", "relative_intensity": null, "raman_active": true, "kinetic_energy": "O 48%, Ca 28%, V 25%"}, {"frequency_cm-1": 186, "symmetry": "A2u (∥ c)", "relative_intensity": 5, "raman_active": false, "kinetic_energy": "Ca 76%, O 15%"}, {"frequency_cm-1": 191, "symmetry": "A1g", "relative_intensity": null, "raman_active": true, "kinetic_energy": "O 73%, V 27%", "motion": "bends V₄O₁₂ groups"}, {"frequency_cm-1": 196, "symmetry": "B2g", "relative_intensity": null, "raman_active": true, "kinetic_energy": "O 91%", "motion": "bends V₄O₁₂ groups"}, {"frequency_cm-1": 196, "symmetry": "B2u", "relative_intensity": null, "raman_active": false, "kinetic_energy": "O 46%, V 37%, Ag 17%", "motion": "stretches Ag–O"}, {"frequency_cm-1": 198, "symmetry": "Eg", "relative_intensity": null, "raman_active": true, "kinetic_energy": "O 81%", "motion": "bends V₄O₁₂ groups"}, {"frequency_cm-1": 200, "symmetry": "Eu (⊥ c)", "relative_intensity": 4, "raman_active": false, "kinetic_energy": "Ca 62%, O 23%"}, {"frequency_cm-1": 216, "symmetry": "Eu (⊥ c)", "relative_intensity": 0, "raman_active": false, "kinetic_energy": "O 78%", "motion": "bends V₄O₁₂ groups"}, {"frequency_cm-1": 225, "symmetry": "Eg", "relative_intensity": null, "raman_active": true, "kinetic_energy": "O 60%, Ca 38%", "motion": "bends V₄O₁₂ groups"}, {"frequency_cm-1": 235, "symmetry": "A2u (∥ c)", "relative_intensity": 0, "raman_active": false, "kinetic_energy": "O 84%", "motion": "bends V₄O₁₂ groups"}, {"frequency_cm-1": 243, "symmetry": "A2g", "relative_intensity": null, "raman_active": false, "kinetic_energy": "V 50%, O 49%", "motion": "bends V₄O₁₂ groups"}, {"frequency_cm-1": 243, "symmetry": "Eg", "relative_intensity": null, "raman_active": true, "kinetic_energy": "O 90%", "motion": "bends V₄O₁₂ groups"}, {"frequency_cm-1": 244, "symmetry": "Eu (⊥ c)", "relative_intensity": 4, "raman_active": false, "kinetic_energy": "O 74%, V 21%", "motion": "bends V₄O₁₂ groups"}, {"frequency_cm-1": 246, "symmetry": "B2u", "relative_intensity": null, "raman_active": false, "kinetic_energy": "O 72%, V 26%", "motion": "bends V₄O₁₂ groups"}, {"frequency_cm-1": 256, "symmetry": "Eu (⊥ c)", "relative_intensity": 0, "raman_active": false, "kinetic_energy": "O 58%, V 35%", "motion": "bends V₄O₁₂ groups"}, {"frequency_cm-1": 266, "symmetry": "A1g", "relative_intensity": null, "raman_active": true, "kinetic_energy": "O 84%, V 16%", "motion": "bends V₄O₁₂ groups"}, {"frequency_cm-1": 266, "symmetry": "B2g", "relative_intensity": null, "raman_active": true, "kinetic_energy": "O 76%, V 24%", "motion": "bends V₄O₁₂ groups"}, {"frequency_cm-1": 267, "symmetry": "B1u", "relative_intensity": null, "raman_active": false, "kinetic_energy": "O 93%", "motion": "bends V₄O₁₂ groups"}, {"frequency_cm-1": 270, "symmetry": "Eg", "relative_intensity": null, "raman_active": true, "kinetic_energy": "O 57%, V 33%", "motion": "bends V₄O₁₂ groups"}, {"frequency_cm-1": 276, "symmetry": "B1g", "relative_intensity": null, "raman_active": true, "kinetic_energy": "O 99%", "motion": "bends V₄O₁₂ groups"}, {"frequency_cm-1": 288, "symmetry": "A2g", "relative_intensity": null, "raman_active": false, "kinetic_energy": "O 76%, V 19%", "motion": "bends V₄O₁₂ groups"}, {"frequency_cm-1": 298, "symmetry": "Eu (⊥ c)", "relative_intensity": 0, "raman_active": false, "kinetic_energy": "O 91%", "motion": "bends V₄O₁₂ groups"}, {"frequency_cm-1": 301, "symmetry": "A1u", "relative_intensity": null, "raman_active": false, "kinetic_energy": "O 92%", "motion": "bends V₄O₁₂ groups"}, {"frequency_cm-1": 323, "symmetry": "B1g", "relative_intensity": null, "raman_active": true, "kinetic_energy": "O 88%", "motion": "bends V₄O₁₂ groups"}, {"frequency_cm-1": 328, "symmetry": "Eu (⊥ c)", "relative_intensity": 5, "raman_active": false, "kinetic_energy": "O 81%, V 18%", "motion": "bends V₄O₁₂ groups"}, {"frequency_cm-1": 338, "symmetry": "B2u", "relative_intensity": null, "raman_active": false, "kinetic_energy": "O 77%, V 23%", "motion": "bends V₄O₁₂ groups"}, {"frequency_cm-1": 339, "symmetry": "B1u", "relative_intensity": null, "raman_active": false, "kinetic_energy": "O 98%", "motion": "bends V₄O₁₂ groups"}, {"frequency_cm-1": 353, "symmetry": "A1g", "relative_intensity": null, "raman_active": true, "kinetic_energy": "O 93%", "motion": "bends V₄O₁₂ groups"}, {"frequency_cm-1": 354, "symmetry": "B2g", "relative_intensity": null, "raman_active": true, "kinetic_energy": "O 83%, V 17%", "motion": "bends V₄O₁₂ groups"}, {"frequency_cm-1": 356, "symmetry": "A2u (∥ c)", "relative_intensity": 0, "raman_active": false, "kinetic_energy": "O 77%, V 22%", "motion": "bends V₄O₁₂ groups"}, {"frequency_cm-1": 361, "symmetry": "Eg", "relative_intensity": null, "raman_active": true, "kinetic_energy": "O 90%", "motion": "bends V₄O₁₂ groups"}, {"frequency_cm-1": 363, "symmetry": "Eg", "relative_intensity": null, "raman_active": true, "kinetic_energy": "O 89%", "motion": "bends V₄O₁₂ groups"}, {"frequency_cm-1": 368, "symmetry": "Eu (⊥ c)", "relative_intensity": 3, "raman_active": false, "kinetic_energy": "O 91%", "motion": "bends V₄O₁₂ groups"}, {"frequency_cm-1": 368, "symmetry": "B1u", "relative_intensity": null, "raman_active": false, "kinetic_energy": "O 86%", "motion": "bends V₄O₁₂ groups"}, {"frequency_cm-1": 375, "symmetry": "A1g", "relative_intensity": null, "raman_active": true, "kinetic_energy": "O 100%", "motion": "bends V₄O₁₂ groups"}, {"frequency_cm-1": 389, "symmetry": "A1u", "relative_intensity": null, "raman_active": false, "kinetic_energy": "O 94%", "motion": "bends V₄O₁₂ groups"}, {"frequency_cm-1": 513, "symmetry": "B1u", "relative_intensity": null, "raman_active": false, "kinetic_energy": "O 72%, V 28%", "motion": "stretches V–O symmetrically"}, {"frequency_cm-1": 521, "symmetry": "A1g", "relative_intensity": null, "raman_active": true, "kinetic_energy": "O 71%, V 29%", "motion": "stretches V–O symmetrically"}, {"frequency_cm-1": 552, "symmetry": "Eg", "relative_intensity": null, "raman_active": true, "kinetic_energy": "O 58%, V 42%", "motion": "stretches V–O"}, {"frequency_cm-1": 552, "symmetry": "Eu (⊥ c)", "relative_intensity": 6, "raman_active": false, "kinetic_energy": "O 58%, V 42%", "motion": "stretches V–O"}, {"frequency_cm-1": 590, "symmetry": "A2u (∥ c)", "relative_intensity": 1, "raman_active": false, "kinetic_energy": "V 56%, O 44%", "motion": "stretches V–O"}, {"frequency_cm-1": 605, "symmetry": "B2g", "relative_intensity": null, "raman_active": true, "kinetic_energy": "V 56%, O 44%", "motion": "stretches V–O"}, {"frequency_cm-1": 655, "symmetry": "A2g", "relative_intensity": null, "raman_active": false, "kinetic_energy": "O 80%, V 20%", "motion": "stretches V–O antisymmetrically"}, {"frequency_cm-1": 657, "symmetry": "B2u", "relative_intensity": null, "raman_active": false, "kinetic_energy": "O 80%, V 20%", "motion": "stretches V–O antisymmetrically"}, {"frequency_cm-1": 763, "symmetry": "Eu (⊥ c)", "relative_intensity": 100, "raman_active": false, "kinetic_energy": "O 79%, V 21%", "motion": "stretches V–O"}, {"frequency_cm-1": 771, "symmetry": "B1g", "relative_intensity": null, "raman_active": true, "kinetic_energy": "O 74%, V 26%", "motion": "stretches V–O"}, {"frequency_cm-1": 772, "symmetry": "Eg", "relative_intensity": null, "raman_active": true, "kinetic_energy": "O 73%, V 27%", "motion": "stretches V–O"}, {"frequency_cm-1": 864, "symmetry": "A1u", "relative_intensity": null, "raman_active": false, "kinetic_energy": "O 91%", "motion": "stretches V–O"}, {"frequency_cm-1": 871, "symmetry": "A2g", "relative_intensity": null, "raman_active": false, "kinetic_energy": "O 63%, V 37%", "motion": "stretches V–O antisymmetrically"}, {"frequency_cm-1": 882, "symmetry": "B2u", "relative_intensity": null, "raman_active": false, "kinetic_energy": "O 66%, V 34%", "motion": "stretches V–O antisymmetrically"}, {"frequency_cm-1": 888, "symmetry": "Eu (⊥ c)", "relative_intensity": 14, "raman_active": false, "kinetic_energy": "O 67%, V 33%", "motion": "stretches V–O antisymmetrically"}, {"frequency_cm-1": 893, "symmetry": "A2u (∥ c)", "relative_intensity": 34, "raman_active": false, "kinetic_energy": "O 64%, V 36%", "motion": "stretches V–O antisymmetrically"}, {"frequency_cm-1": 895, "symmetry": "B1g", "relative_intensity": null, "raman_active": true, "kinetic_energy": "O 97%", "motion": "stretches V–O"}, {"frequency_cm-1": 899, "symmetry": "B2g", "relative_intensity": null, "raman_active": true, "kinetic_energy": "O 65%, V 35%", "motion": "stretches V–O antisymmetrically"}, {"frequency_cm-1": 903, "symmetry": "Eg", "relative_intensity": null, "raman_active": true, "kinetic_energy": "O 77%, V 23%", "motion": "stretches V–O"}, {"frequency_cm-1": 918, "symmetry": "Eu (⊥ c)", "relative_intensity": 1, "raman_active": false, "kinetic_energy": "O 84%, V 16%", "motion": "stretches V–O"}, {"frequency_cm-1": 925, "symmetry": "Eg", "relative_intensity": null, "raman_active": true, "kinetic_energy": "O 76%, V 24%", "motion": "stretches V–O"}, {"frequency_cm-1": 927, "symmetry": "A1u", "relative_intensity": null, "raman_active": false, "kinetic_energy": "O 81%, V 19%", "motion": "stretches V–O symmetrically"}, {"frequency_cm-1": 935, "symmetry": "B1u", "relative_intensity": null, "raman_active": false, "kinetic_energy": "O 79%, V 21%", "motion": "stretches V–O symmetrically"}, {"frequency_cm-1": 941, "symmetry": "A1g", "relative_intensity": null, "raman_active": true, "kinetic_energy": "O 79%, V 21%", "motion": "stretches V–O symmetrically"}]}, "ground_state": {"method": "r²SCAN", "program": "dft", "energy_above_hull_meV_per_atom": 0, "magnetic_order": "none"}, "notes_on_the_results": {"notes": ["The Born charges, as means over directions and each element's atoms, are 1.25 for Ag, 3.16 for Ca, 4.03 for V and −1.82 for O. A line's dipole needn't follow from the mean Born charges, since their principal values run from 3.07 to 4.78 for V and from −4.67 to −0.41 for O."]}, "run_times": {"this_property": ["r²SCAN DFPT Γ-point phonons, permittivity and Born charges with their ground state (38 atoms, 32 k-points, further k-points of its own for the field's response): 2.5 min on 16 vCPUs (AMD EPYC)."]}}